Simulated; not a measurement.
{"formula": "Fr2GeF6", "space_group": "P-3m1", "property": "spin–orbit splittings at the band edges", "method": {"name": "r²SCAN with spin–orbit coupling", "program": "dft", "known_error": "In our tests on 11 semiconductors with no atom heavier than tellurium, r²SCAN's split-off energies were typically 5% under the measured ones (in Carrier and Wei, arXiv:cond-mat/0403409), while its gaps are usually too narrow, and its spin splittings have had only one test against measurement (Sakano et al., arXiv:1205.3005)."}, "notes": ["The bands, and so the gap, were made self-consistent with spin–orbit coupling, with no atom moved.", "The crystal has an inversion, which with time reversal keeps every level twofold, so no band's spins are split.", "The remaining notes are on the crystal's structure and ground state.", "Nearly all the compounds of Fr from which the hull is built are copies of like elements' compounds, so a missing competing phase is likelier than usual.", "The gap of a halide in r²SCAN is typically 25 to 35% too narrow, by our tests.", "With spin–orbit coupling a gap in r²SCAN is usually too narrow, so it needn't be nearer the real one than the gap without."], "caution": "Some of these results are doubtful; see the notes after them.", "values": {"r²SCAN_gap_without_the_coupling_eV": 6.88, "r²SCAN_gap_with_the_coupling_eV": 6.69, "valence_top_at": "Γ", "conduction_bottom_at": "Γ", "valence_spin_splitting_meV": 0, "valence_spin_splitting_coefficient_α_eV_Å": 0, "conduction_spin_splitting_meV": 0, "conduction_spin_splitting_coefficient_α_eV_Å": 0}, "structure": {"cell": {"a": 6.276, "c": 5.084}, "sites": [["Fr", "2d", "1/3", "2/3", 0.3012], ["Ge", "1a", 0, 0, 0], ["F", "6i", 0.1374, 0.8626, 0.7986]], "relaxed_in": "r²SCAN", "starting_structure": "a guess, made by putting other elements into another crystal's structure, with its cell estimated from like compounds, by learned potentials and a fit to DFT's volumes"}, "ground_state": {"method": "r²SCAN", "program": "dft", "energy_above_hull_meV_per_atom": 10, "magnetic_order": "none"}, "notes_on_the_results": {"notes": ["Without the coupling, the valence edge at Γ has three levels within 124 meV. With it, the second pair of levels there lies 73 meV lower than the first, and the third 216 meV lower. The closest fit to one threefold level has a split-off energy of 142 meV. That doesn't count as a value, since without the coupling another level lies only 147 meV beyond them, and may be among those pairs.", "Without the coupling, the conduction edge isn't a threefold level that lies clear of the other bands, so it gets no split-off energy.", "The remaining notes are on the crystal's structure and ground state.", "The crystal lies 10 meV per atom above another structure of this formula, one built by analogy with a form of Cs₂GeF₆, in space group Fm-3m."]}, "run_times": {"this_property": ["r²SCAN+SOC single point with band energies (9 atoms, 80 k-points, with a search for the band edges over many further k-points): 45 s on 16 vCPUs (Intel Xeon)."]}}